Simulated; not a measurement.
{"series": "On CoF₂(110), one Co atom takes one CH₃ after another", "what_changes": "their number", "about": "These values are gathered from the members' own records, and the series may have further members that aren't given here. A pair of members is compared in the methods that have both. The methods disagree on it if two put it in opposite orders, each by more than any stated margin, and it's otherwise too close to tell if one is within that margin. Signs are counted likewise. A percentage is null where the mean size is within the margin. Agreement between methods doesn't show that they're right.", "quantities": [{"quantity": "the energy of the whole removal from this site, in eV", "methods_and_checks": ["A model of a step in thermal atomic layer etching. Materials and reagents are varied systematically, so this pair needn't be a known or workable etch. Each value is the energy of its equation's right side less the left, so a large positive one is a very unfavourable step. What isn't in square brackets is a gas. Each gas is the one written molecule, though some would condense or form dimers, as those of Al and Ga do strongly. Plane-wave PAW DFT, with no zero-point terms. Learned potentials proposed the structures, r²SCAN+rVV10 converged them, and any other method is a single point on those. RPBE has no dispersion term, so can put a state that dispersion binds, as it does a large adsorbed molecule, far too high. This sort missed our check against the temperatures at which chlorosilanes and TiCl₄ begin to etch fluoride powders, which tests only an order. Over 17 cases, the energy of an atom's whole removal from one flat face in r²SCAN+rVV10 put 28 of 38 like pairs (74%) in the measured order, where the mark was 75% and chance gives 50%. Those cases rest on seven slabs, and no other ligand or sort of surface was tested. With two or more ligands on the atom, one search alone can miss a far lower form. "], "members": [{"member": "1", "note": "[surface] + CH₄ → [vacancy] + CoF(CH₃) + HF. In r²SCAN+rVV10 the vacancy can heal by 0.5 eV. HSE06-D3(BJ), RPBE and rev-vdW-DF2 are less sure here.", "r²SCAN+rVV10": 5.9, "HSE06-D3(BJ)": 5.62, "rev-vdW-DF2": 4.67, "RPBE": 3.32}, {"member": "2", "note": "[surface] + 2 CH₄ → [vacancy] + Co(CH₃)₂ + 2 HF. In r²SCAN+rVV10 the vacancy can heal by 0.5 eV. HSE06-D3(BJ), RPBE and rev-vdW-DF2 are less sure here.", "r²SCAN+rVV10": 7.44, "HSE06-D3(BJ)": 7.07, "rev-vdW-DF2": 6.14, "RPBE": 4.8}], "agreement": {"margin": 0.03, "all methods but RPBE": {"on_each_member's_sign": {"agree": 2, "disagree": 0}, "on_each_pair's_order": {"agree": 1, "disagree": 0}}, "all methods": {"on_each_member's_sign": {"agree": 2, "disagree": 0}, "on_each_pair's_order": {"agree": 1, "disagree": 0}}, "HSE06-D3(BJ) against r²SCAN+rVV10": {"on_each_member's_sign": {"agree": 2, "disagree": 0}, "on_each_pair's_order": {"agree": 1, "disagree": 0}, "mean_difference": -0.325, "mean_absolute_difference_as_percent_of_the_mean_size": 4.9, "mean_absolute_difference_in_changes_between_members_as_percent_of_their_mean_size": 5.8}, "rev-vdW-DF2 against r²SCAN+rVV10": {"on_each_member's_sign": {"agree": 2, "disagree": 0}, "on_each_pair's_order": {"agree": 1, "disagree": 0}, "mean_difference": -1.27, "mean_absolute_difference_as_percent_of_the_mean_size": 19.0, "mean_absolute_difference_in_changes_between_members_as_percent_of_their_mean_size": 4.5}, "RPBE against r²SCAN+rVV10": {"on_each_member's_sign": {"agree": 2, "disagree": 0}, "on_each_pair's_order": {"agree": 1, "disagree": 0}, "mean_difference": -2.61, "mean_absolute_difference_as_percent_of_the_mean_size": 39.1, "mean_absolute_difference_in_changes_between_members_as_percent_of_their_mean_size": 3.9}}}, {"quantity": "the energy of the whole removal from the bulk crystal, in eV", "methods_and_checks": ["A model of a step in thermal atomic layer etching. Materials and reagents are varied systematically, so this pair needn't be a known or workable etch. Each value is the energy of its equation's right side less the left, so a large positive one is a very unfavourable step. What isn't in square brackets is a gas. Each gas is the one written molecule, though some would condense or form dimers, as those of Al and Ga do strongly. Plane-wave PAW DFT, with no zero-point terms. Learned potentials proposed the structures, r²SCAN+rVV10 converged them, and any other method is a single point on those. RPBE has no dispersion term, so can put a state that dispersion binds, as it does a large adsorbed molecule, far too high. This sort missed our check against the temperatures at which chlorosilanes and TiCl₄ begin to etch fluoride powders, which tests only an order. Over 17 cases, the energy of an atom's whole removal from one flat face in r²SCAN+rVV10 put 28 of 38 like pairs (74%) in the measured order, where the mark was 75% and chance gives 50%. Those cases rest on seven slabs, and no other ligand or sort of surface was tested. With two or more ligands on the atom, one search alone can miss a far lower form. "], "members": [{"member": "1", "note": "[Co's share of the crystal] + CH₄ → CoF(CH₃) + HF. RPBE is less sure here.", "r²SCAN+rVV10": 4.65, "HSE06-D3(BJ)": 4.47, "rev-vdW-DF2": 3.79, "RPBE": 2.87}, {"member": "2", "note": "[Co's share of the crystal] + 2 CH₄ → Co(CH₃)₂ + 2 HF.", "r²SCAN+rVV10": 6.2, "HSE06-D3(BJ)": 5.93, "rev-vdW-DF2": 5.26, "RPBE": 4.35}], "agreement": {"margin": 0.03, "all methods but RPBE": {"on_each_member's_sign": {"agree": 2, "disagree": 0}, "on_each_pair's_order": {"agree": 1, "disagree": 0}}, "all methods": {"on_each_member's_sign": {"agree": 2, "disagree": 0}, "on_each_pair's_order": {"agree": 1, "disagree": 0}}, "HSE06-D3(BJ) against r²SCAN+rVV10": {"on_each_member's_sign": {"agree": 2, "disagree": 0}, "on_each_pair's_order": {"agree": 1, "disagree": 0}, "mean_difference": -0.225, "mean_absolute_difference_as_percent_of_the_mean_size": 4.1, "mean_absolute_difference_in_changes_between_members_as_percent_of_their_mean_size": 5.8}, "rev-vdW-DF2 against r²SCAN+rVV10": {"on_each_member's_sign": {"agree": 2, "disagree": 0}, "on_each_pair's_order": {"agree": 1, "disagree": 0}, "mean_difference": -0.9, "mean_absolute_difference_as_percent_of_the_mean_size": 16.6, "mean_absolute_difference_in_changes_between_members_as_percent_of_their_mean_size": 5.2}, "RPBE against r²SCAN+rVV10": {"on_each_member's_sign": {"agree": 2, "disagree": 0}, "on_each_pair's_order": {"agree": 1, "disagree": 0}, "mean_difference": -1.82, "mean_absolute_difference_as_percent_of_the_mean_size": 33.5, "mean_absolute_difference_in_changes_between_members_as_percent_of_their_mean_size": 4.5}}}, {"quantity": "the energy of the whole removal from this site by that reagent, in eV", "methods_and_checks": ["A model of a step in thermal atomic layer etching. Materials and reagents are varied systematically, so this pair needn't be a known or workable etch. Each value is the energy of its equation's right side less the left, so a large positive one is a very unfavourable step. What isn't in square brackets is a gas. Each gas is the one written molecule, though some would condense or form dimers, as those of Al and Ga do strongly. Plane-wave PAW DFT, with no zero-point terms. Learned potentials proposed the structures, r²SCAN+rVV10 converged them, and any other method is a single point on those. RPBE has no dispersion term, so can put a state that dispersion binds, as it does a large adsorbed molecule, far too high. This sort missed our check against the temperatures at which chlorosilanes and TiCl₄ begin to etch fluoride powders, which tests only an order. Over 17 cases, the energy of an atom's whole removal from one flat face in r²SCAN+rVV10 put 28 of 38 like pairs (74%) in the measured order, where the mark was 75% and chance gives 50%. Those cases rest on seven slabs, and no other ligand or sort of surface was tested. With two or more ligands on the atom, one search alone can miss a far lower form. "], "members": [{"member": "1", "note": "[surface] + Al(CH₃)₃ → [vacancy] + CoF(CH₃) + AlF(CH₃)₂. In r²SCAN+rVV10 the vacancy can heal by 0.5 eV. HSE06-D3(BJ), RPBE and rev-vdW-DF2 are less sure here.", "r²SCAN+rVV10": 3.73, "HSE06-D3(BJ)": 3.58, "rev-vdW-DF2": 2.56, "RPBE": 1.26}, {"member": "2", "note": "[surface] + 2 Al(CH₃)₃ → [vacancy] + Co(CH₃)₂ + 2 AlF(CH₃)₂. In r²SCAN+rVV10 the vacancy can heal by 0.5 eV. HSE06-D3(BJ), RPBE and rev-vdW-DF2 are less sure here.", "r²SCAN+rVV10": 3.1, "HSE06-D3(BJ)": 3.0, "rev-vdW-DF2": 1.93, "RPBE": 0.68}], "agreement": {"margin": 0.03, "all methods but RPBE": {"on_each_member's_sign": {"agree": 2, "disagree": 0}, "on_each_pair's_order": {"agree": 1, "disagree": 0}}, "all methods": {"on_each_member's_sign": {"agree": 2, "disagree": 0}, "on_each_pair's_order": {"agree": 1, "disagree": 0}}, "HSE06-D3(BJ) against r²SCAN+rVV10": {"on_each_member's_sign": {"agree": 2, "disagree": 0}, "on_each_pair's_order": {"agree": 1, "disagree": 0}, "mean_difference": -0.125, "mean_absolute_difference_as_percent_of_the_mean_size": 3.7, "mean_absolute_difference_in_changes_between_members_as_percent_of_their_mean_size": 7.9}, "rev-vdW-DF2 against r²SCAN+rVV10": {"on_each_member's_sign": {"agree": 2, "disagree": 0}, "on_each_pair's_order": {"agree": 1, "disagree": 0}, "mean_difference": -1.17, "mean_absolute_difference_as_percent_of_the_mean_size": 34.3, "mean_absolute_difference_in_changes_between_members_as_percent_of_their_mean_size": 0.0}, "RPBE against r²SCAN+rVV10": {"on_each_member's_sign": {"agree": 2, "disagree": 0}, "on_each_pair's_order": {"agree": 1, "disagree": 0}, "mean_difference": -2.44, "mean_absolute_difference_as_percent_of_the_mean_size": 71.6, "mean_absolute_difference_in_changes_between_members_as_percent_of_their_mean_size": 7.9}}}]}